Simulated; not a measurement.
{"formula": "ZrRhSn", "space_group": "P-62c", "property": "dilute substitutional solute", "of": {"solute": "As"}, "method": {"name": "r²SCAN supercell, relaxed in a fixed cell and corrected for its strain", "program": "dft", "known_error": "In pure non-magnetic metals, plain r²SCAN missed 22 measured heats of solution by 0.13 eV on average and up to 0.5, 32 changes of volume by 0.6 Å³ and up to 3.8, with transition metals' the worst, and 18 bindings with a vacancy by 0.07 eV and up to 0.2, and all three heats at saturation were 0.3 to 0.7 eV too high; no compound was checked."}, "notes": ["One atom of As took the place of one of Sn or Rh or Zr in a supercell of 54 atoms that repeats every 10.4 Å, and the atoms were relaxed in the fixed cell. Each of four unlike sites was calculated.", "An element's sites are numbered in the order in which the structure lists them.", "The values leave out spin–orbit coupling."], "values": {"replaces": "Sn", "heat_of_solution_from_its_element_eV": -0.97, "chemical_potential_of_the_replaced_atom_for_that_heat_from_its_element_eV": -0.77, "heat_of_solution_at_saturation_eV": 0.98, "change_of_volume_Å3_per_solute_atom": -6.1}, "structure": {"cell": {"a": 7.352, "c": 7.299}, "sites": [["Zr", "6h", 0.0162, 0.4056, 0.25], ["Rh", "2b", 0, 0, 0.25], ["Rh", "4f", "1/3", "2/3", 0.5355], ["Sn", "6g", 0.7306, 0, 0]], "relaxed_in": "r²SCAN", "starting_structure": "a calculated one from the Materials Project"}, "ground_state": {"method": "r²SCAN", "program": "dft", "energy_above_hull_meV_per_atom": 0, "magnetic_order": "none"}, "notes_on_the_results": {"notes": ["Its heat of solution on Sn is −0.97 eV, counted from black As (space group Cmce, not its usual form), so dissolving it gives off heat. That is for the growth of the host that favours the solute most, with a chemical potential, counted from the element at 0 K, of −0.77 eV for Sn, in equilibrium with solid ZrRh from the Materials Project. The heat would be 0.60 eV on Rh2, 1.10 eV on Zr and 1.76 eV on Rh1, in the growth that favours each. So those differences needn't be site preferences. The As prefers the site of Sn to that of Rh2 by 1.71 eV where the host is grown poorest in Sn, the site of Sn to that of Rh2 by 0.91 eV where it is poorest in Rh, and the site of Sn to that of Rh2 by 1.18 eV where it is poorest in Zr. At saturation the heat on Sn is 0.98 eV, with chemical potentials, counted from the elements at 0 K, of −1.27 eV for As and −0.09 eV for Sn, in equilibrium with solid Zr₂Rh₃Sn₂ (structure by analogy) and solid ZrAs from the Materials Project. That heat depends on how stable solid Zr₂Rh₃Sn₂ really is, for which only a predicted structure was used. The higher the heat at saturation, the less dissolves.", "With the As on Sn, relaxing moves the nearest atoms: 4 Rh by 0.05 to 0.18 Å inwards; 6 Zr by 0.03 Å inwards on average. The As ends 0.12 Å off the site, and as nearest neighbours has 4 Rh at 2.60 Å and 6 Zr at 2.94 to 3.26 Å. By the cell's stress and the host's bulk modulus, each atom of As would shrink the crystal by 6.1 Å³, or 32% of a mean atom's volume. For the fixed cell's strain, 0.01 eV has been taken off its energy there. This state has no moments, and no run started with one on the solute.", "On Rh2 the As would change the volume by +3.8 Å³, and has 6 Zr at 2.87 to 2.90 Å, 3 Sn at 2.89 Å and 1 Rh at 3.38 Å. On Zr it would change the volume by +1.3 Å³, and has 5 Rh at 2.52 to 3.41 Å and 6 Sn at 2.99 to 3.23 Å. On Rh1 it would change the volume by +8.6 Å³, and has 6 Sn at 2.85 Å and 3 Zr at 2.85 Å.", "No site between the atoms was calculated. Each cell was relaxed again after the As had been pushed 0.3 Å off its place, so that no symmetry could hold it. That gained no more than 0.02 eV. A lower form may still have been missed. Zero-point motion and the entropy of vibrations are left out."]}, "run_times": {"this_property": ["Choice of a supercell: 2 s on 16 vCPUs (AMD EPYC).", "r²SCAN single point, 11 runs: from 64 s (54 atoms, 3×3×3 k-mesh, spin-polarised) to 6.5 min (54 atoms, 175 k-points) on 16 vCPUs (AMD EPYC), summing to 26 min.", "r²SCAN relaxation in a fixed cell, 12 runs (54 atoms, 3×3×3 k-mesh): from 55 s (7 steps) to 2.8 min (9 steps) on 16 vCPUs (AMD EPYC), summing to 22 min.", "Together these used 13 vCPU-hours.", "Its runs, timed or not, include those on the perfect crystal, but not any shared ones behind its elements' energies and its competing phases."]}}